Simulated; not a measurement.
{"formula": "Ce2EuS2F4", "space_group": "I4/mmm", "property": "band gap", "method": {"name": "HSE06, without phonons or spin–orbit coupling", "program": "dft", "known_error": "In our tests HSE06 and r²SCAN disagreed on which magnets are half-metals, as on Co₂MnSi and Co₂FeSi, and we have no test of one spin's gap against measurement."}, "notes": ["HSE06 exaggerates a metal's splitting of the spins, and can make a half-metal of one that really has no such gap, or no moments.", "The calculation keeps the crystal's symmetry, so it could miss a gap that needs orbitals or charges to order, or atoms to pair.", "The remaining notes are on the crystal's structure and ground state.", "r²SCAN leaves the 4f electron of trivalent Ce at the Fermi level, which can make an insulator a metal. A partly filled 4f shell has several states in r²SCAN, and a calculation can end in one that is up to 0.1 eV per atom above the lowest. r²SCAN can make the volume of a compound of divalent Eu 5% too small.", "r²SCAN can give a metal moments that are too large, or that the real one lacks, and can choose the wrong order."], "caution": "The crystal's structure or ground state is in some doubt; see the notes after the results.", "structure": {"cell": {"a": 4.019, "c": 19.703}, "sites": [["Ce", "4e", 0, 0, 0.343], ["Eu", "2a", 0, 0, 0], ["S", "4e", 0, 0, 0.196], ["F", "8g", 0, 0.5, 0.0716]], "relaxed_in": "r²SCAN", "starting_structure": "a calculated one, made by putting other elements into a structure from the Materials Project or the Crystallography Open Database and relaxing it with the learned potential PET-OMat"}, "values": {"band_gap_eV": 0.0, "gap_of_one_spin_eV": 2.8}, "ground_state": {"method": "r²SCAN", "program": "dft", "energy_above_hull_meV_per_atom": 17, "band_gap_eV": 0.0, "magnetic_order": "ferromagnetic", "kind_of_order_is_decided_in_this_method": false}, "notes_on_the_results": {"notes": ["It is a half-metal in HSE06: the minority spin has a gap of 2.80 eV, with the Fermi level about 2.6 eV above the gap's lower edge.", "In r²SCAN it isn't a half-metal.", "The remaining notes are on the crystal's structure and ground state.", "The magnetic order is undecided, since the lowest states are too close to rank with confidence.", "A distortion to a lower symmetry strains the crystal by up to 0.2%, which is averaged out in the structure that is given.", "r²SCAN puts europium's filled 4f states too high, which often closes a gap, and then makes its magnetic order unreliable. In that functional the crystal's electrons nearly fill whole bands, so the real one may well be a semiconductor."]}, "run_times": {"this_property": ["HSE06 single point with band energies, with its SCF unconverged, 2 runs (9 atoms, 135 k-points, bands at 6 k-points, spin-polarised): 68 s to 2.3 min each on 16 vCPUs (Intel Xeon).", "PBEsol+U single point, 2 runs (9 atoms, 25 k-points, spin-polarised): 22 to 74 s each on 4 vCPUs (Intel Xeon).", "PBEsol+U search for the lowest filling of the orbitals (9 atoms, 25 k-points, spin-polarised, light settings): 69 s on 4 vCPUs (Intel Xeon).", "HSE06 single point with band energies (9 atoms, 135 k-points, bands at 6 k-points, spin-polarised): 6.5 min on 16 vCPUs (Intel Xeon).", "Together these used 2.8 vCPU-hours."]}}